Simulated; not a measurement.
{"formula": "BaFeN3", "space_group": "Cmcm", "property": "magnetic ordering temperature, exchange couplings and magnons", "method": {"name": "r²SCAN linear response, with a classical Monte Carlo", "program": "The DFT code and UppASD 6.0.2", "known_error": "On insulators it came within a fifth of the measured ordering temperature for 10 of 16 in our first test, but within a quarter for only 3 of 11 in a second, where it gave 0.5 to 5 times the measured one."}, "notes": ["The spins are turned slightly, with all the electrons free to relax, and the energy is mapped on E = −Σ J e·e over pairs of unit vectors, so a positive J favours parallel spins.", "The response is on a k-mesh of 300 points, with 112 empty bands and a smearing of 0.05 eV.", "The Curie–Weiss temperature is much rougher than an ordering temperature, and can have the wrong sign where couplings compete.", "A coupling's neighbours are the number of such pairs that an atom of its first site has, on average.", "With the same couplings, quantum spins S would have mean-field and Curie–Weiss temperatures (S + 1)/S times as large as these classical ones.", "For Cr, Mn, Fe and Ni, r²SCAN's couplings are about 1.1 to 1.7 times too strong (judging by Alaei et al., arXiv:2504.15764). Classical spins order too low, which partly hides that in the temperature.", "An element's sites are numbered as they come in the structure.", "The remaining notes are on the crystal's structure and ground state.", "r²SCAN can choose the wrong magnetic order, or give one to a crystal that really has none."], "caution": "Some of these results are doubtful; see the notes after them.", "values": {"neel_temperature_K": 1220, "mean_field_temperature_K": 2270, "curie_weiss_temperature_K": -614, "model_keeps_the_order": true, "magnon_bandwidth_meV": 669, "fastest_magnon_speed_km_per_s": 190, "slowest_magnon_speed_km_per_s": 28, "mean_spins_with_what_they_induce_μB": {"Fe": 2.3}, "chief_couplings": [{"pair": "Fe–Fe", "distance_Å": 3.63, "neighbours": 2, "spins": "opposed", "J_meV": -153.8}, {"pair": "Fe–Fe", "distance_Å": 4.16, "neighbours": 2, "spins": "parallel", "J_meV": 105.5}, {"pair": "Fe–Fe", "distance_Å": 5.52, "neighbours": 4, "spins": "opposed", "J_meV": -16.8}, {"pair": "Fe–Fe", "distance_Å": 5.78, "neighbours": 2, "spins": "parallel", "J_meV": -5.0}, {"pair": "Fe–Fe", "distance_Å": 8.02, "neighbours": 4, "spins": "opposed", "J_meV": -1.1}, {"pair": "Fe–Fe", "distance_Å": 8.33, "neighbours": 2, "spins": "parallel", "J_meV": 7.7}]}, "structure": {"cell": {"a": 4.163, "b": 12.613, "c": 5.78}, "sites": [["Ba", "4c", 0, 0.3789, 0.25], ["Fe", "4c", 0, 0.0868, 0.25], ["N", "4a", 0, 0, 0], ["N", "8g", 0.1478, 0.6785, 0.25]], "relaxed_in": "r²SCAN", "starting_structure": "a calculated one from the Alexandria database"}, "ground_state": {"method": "r²SCAN", "program": "dft", "energy_above_hull_meV_per_atom": 0, "magnetic_order": "antiferromagnetic"}, "notes_on_the_results": {"notes": ["In this calculation it is an insulator, with a gap of 0.43 eV. That is judged on a k-mesh, between whose points so narrow a gap may close. The moment on N2 (0.14 μB) counts as induced, and not as a spin.", "All of one atom's couplings add up to: Fe +587 meV. In such a sum each counts as positive where it favours this order. The model fades them out between 7 and 14 Å, and each sum is of the faded ones, though the chief couplings are given whole. In the model, parallel spins lie 373 meV per spin above this order, with the structure held.", "In the model this order is stable against every small turn, so no spiral, canting or other order lies lower.", "In one direction its order has next to no stiffness, since its layers or chains are hardly coupled or since couplings cancel, and a lone layer or chain of such spins never quite orders. So the Monte Carlo's figure is only an estimate: the temperature at which the order spreads across the finite sample that was simulated, or across one of its layers. Whether and where the real crystal orders would depend on its anisotropy and on quantum fluctuations, which are left out.", "The magnons are from linear spin-wave theory without anisotropy. The highest magnons lie above this calculation's gap of about 0.43 eV, though the theory assumes that they lie far below the electrons' own excitations. So their bandwidth may be far too high.", "The remaining notes are on the crystal's structure and ground state.", "Without a U, the gap in r²SCAN of a compound with moments on an open d shell can be several times too narrow."]}, "run_times": {"this_property": ["r²SCAN single point (10 atoms, 120 k-points, spin-polarised, light settings): 15 s on 4 vCPUs (AMD EPYC).", "r²SCAN single point with exchange couplings (10 atoms, 300 k-points, spin-polarised): 4.0 min on 16 vCPUs (AMD EPYC).", "UppASD, classical Heisenberg Monte Carlo temperature scan with the model's ground state and spin waves (2 spins and 156 couplings per cell, supercells of some thousands of spins): 31 s on 16 vCPUs (AMD EPYC).", "Together these used 73 vCPU-minutes."]}}